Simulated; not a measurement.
{"formula": "NbNi4Rh", "space_group": "F-43m", "property": "magnetic moments under pressure", "method": {"name": "r²SCAN, from cells of slightly less and more volume with the shape and atoms relaxed, at 0 K", "program": "dft", "known_error": "In our tests of r²SCAN on three strongly magnetic metals, the net moment's fall with pressure was within 12% of the measured one in two of them, but three times too small in YFe₂, and in 29 crystals whose d ln m/d ln V was 1 or more, another meta-GGA found no magnetic order in half, and typically differed by a factor of two in the rest."}, "caution": "The crystal's structure or ground state is in some doubt; see the notes after the results.", "values": {"log_moment_slope_with_log_volume": 1.92, "hydrostatic_bulk_modulus_GPa": 241}, "structure": {"cell": {"a": 6.609}, "sites": [["Nb", "4a", 0, 0, 0], ["Ni", "16e", 0.6241, 0.6241, 0.6241], ["Rh", "4c", 0.25, 0.25, 0.25]], "relaxed_in": "r²SCAN", "starting_structure": "a calculated one from the Open Quantum Materials Database"}, "ground_state": {"method": "r²SCAN", "program": "dft", "energy_above_hull_meV_per_atom": 0, "magnetic_order": "ferromagnetic"}, "notes_on_the_results": {"notes": ["With 2% less and more volume (steps of 0.02 in ln V), and the shape and atoms relaxed, in the same magnetic order, the pressure changes by +5.05 and −4.60 GPa, which is a bulk modulus of 241 GPa.", "The integral of the spin density's size, which is 0.43 μB per atom, changes by −3.91% when squeezed and by +3.75% when stretched, so d ln m/d ln V is 1.92. The net moment changes by −0.052 and +0.047 μB per formula unit.", "The remaining notes are on the crystal's structure and ground state.", "DFT often gives a metal weak moments that the real one lacks, so this one's may not be real.", "The ground state leaves out spin–orbit coupling, which is strong on Rh, and can change or remove the moments, and with them the order and any gap."]}, "run_times": {"this_property": ["r²SCAN relaxation in a fixed cell, 3 runs (6 atoms, 11×11×11 k-mesh, spin-polarised): from 11 s (2 steps) to 14 s (3 steps) on 16 vCPUs (AMD EPYC), summing to 38 s."]}}